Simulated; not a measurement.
{"formula": "Y3IrPd2Sn3", "space_group": "P-62m", "property": "electric field gradients and quadrupole couplings", "method": {"name": "r²SCAN", "program": "our DFT code", "known_error": "These runs use's own PAW data, which differ from the ground state's."}, "notes": ["The gradients are for atoms at rest. Vzz is the tensor's principal value of largest size. A coupling is the size of eQVzz/h, for the isotope's tabulated quadrupole moment Q (Stone, IAEA, INDC(NDS)-0833, 2021).", "Spin–orbit coupling is left out, which can move the gradients at and beside Ir and Sn. In our tests it moved some heavy elements' by next to nothing, and Bi's in Bi₂Se₃ by over half."], "caution": "Some of these results are doubtful; see the notes after them.", "structure": {"cell": {"a": 7.485, "c": 3.997}, "sites": [["Y", "3f", 0.4019, 0, 0], ["Ir", "1a", 0, 0, 0], ["Pd", "2d", "1/3", "2/3", 0.5], ["Sn", "3g", 0.7441, 0, 0.5]], "relaxed_in": "r²SCAN", "starting_structure": "a calculated one from the Open Quantum Materials Database"}, "values": {"sites": {"Y": {"Vzz_1e21_V_per_m2": -0.52, "asymmetry": 0.92}, "Ir": {"Vzz_1e21_V_per_m2": 5.55, "asymmetry": 0.0, "Vzz_axis": "along c", "isotope": "191Ir", "quadrupole_coupling_size_MHz": 109, "highest_NQR_line_MHz": 54.7}, "Pd": {"Vzz_1e21_V_per_m2": 16.1, "asymmetry": 0.0, "isotope": "105Pd", "quadrupole_coupling_size_MHz": 257, "highest_NQR_line_MHz": 77.2}, "Sn": {"Vzz_1e21_V_per_m2": 7.02, "asymmetry": 0.07}}}, "ground_state": {"method": "r²SCAN", "program": "our DFT code", "energy_above_hull_meV_per_atom": 0, "magnetic_order": "none"}, "notes_on_the_results": {"notes": ["By Löwdin's projections in our DFT code, Ir's d orbitals hold 8.14 electrons, and dxy + dx²−y² − (dxz + dyz)/2 − dz² is +0.12, with z along the axis of Vzz. These counts move charge from anions to cations, so they compare only between sites with like neighbours, and to about 0.03 electron. A positive imbalance makes Vzz more positive, but uneven p orbitals, which aren't counted, often outweigh it.", "The gradient at Pd is what is left of large parts that cancel. In our repeats of gradients over 0.3 × 10²¹ V/m² that passed our other checks, our DFT code's and VASP's sizes differed by over a quarter at 3 of 36 sites of Pd.", "The gradient at Ir is less sure than the known error says.", "At Y, Pd and Sn, a coarser mesh of k-points may change the gradient by up to a quarter, or by 0.04 × 10²¹ V/m² where it is small.", "Where the asymmetry is near 1, Vzz's sign and axis say little."]}, "run_times": {"this_property": ["Our DFT code, r²SCAN single point with electric field gradients (9 atoms, 2,541 k-points): 3.1 min on 4 vCPUs (Intel Xeon).", "Our DFT code, r²SCAN single point with electric field gradients on a coarser k-mesh as a check (9 atoms, 1,296 k-points): 58 s on 4 vCPUs (Intel Xeon).", "Our DFT code, r²SCAN single point (9 atoms, 637 k-points): 31 s on 4 vCPUs (AMD EPYC).", "Together these used 18 vCPU-minutes."]}}